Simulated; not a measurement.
{"formula": "ScMg15", "space_group": "P-6m2", "property": "optical response and colour of a metal", "method": {"name": "r²SCAN", "program": "dft", "known_error": "In our tests on 21 metals, its reflectance near 633 nm missed the measured one by 4 percentage points in the median, but by 19 to 28 in copper, TiN and AuAl₂, and in an earlier test by 38 in VN."}, "notes": ["The spectrum is that of independent particles, without local fields or spin–orbit coupling. The free electrons' damping isn't calculated, but taken as 0.1 eV. The transitions between bands are smeared by 0.1 eV, and their lifetimes, which would smooth peaks and dips, are left out.", "A reflectance is a flat surface's at normal incidence, and the colour is that of its mirror reflection in daylight. They and ε are means over polarisations. The film is free-standing and has that mean ε, and the sunlight is AM1.5G. The sphere is far smaller than the wavelength, and a value for a range is a mean over photon energy.", "The lowest plasmon is taken as the first energy at which ε₁ rises through zero with an ε₂ under 2, or under 5 if that zero is sharp. The strongest peak of energy loss can lie far higher. Over 8 eV ε₁ often grazes zero, so the plasmon can be many eV wide, and another zero could have counted. Its energy hasn't been tested against measurement."], "structure": {"cell": {"a": 6.414, "c": 10.217}, "sites": [["Sc", "1a", 0, 0, 0], ["Mg", "1b", 0, 0, 0.5], ["Mg", "2h", "1/3", "2/3", 0.2452], ["Mg", "3j", 0.5037, 0.4963, 0], ["Mg", "3k", 0.4991, 0.5009, 0.5], ["Mg", "6n", 0.8346, 0.1654, 0.2506]], "relaxed_in": "r²SCAN", "starting_structure": "a calculated one from the Alexandria database"}, "values": {"unscreened_plasma_energy_of_free_electrons_eV": 4.3, "least_unscreened_plasma_energy_over_polarisations_eV": 3.17, "polarisation_of_plasmon_and_onset": "across c", "lowest_plasmon_eV": 11.0, "interband_onset_eV": null, "reflectance_percent": {"450 nm": 83, "550 nm": 82, "633 nm": 82, "650 nm": 83}, "permittivity_at_633_nm": {"ε1": -24, "ε2": 14}, "interband_ε2": {"0.5 eV": 213, "0.75 eV": 125, "1 eV": 64, "1.25 eV": 38, "1.5 eV": 22, "2 eV": 14, "3 eV": 4.6, "5 eV": 0.88}, "plasmonic_quality_−ε1/ε2_at_633_nm": 1.7, "colour_CIELAB": {"L*": 93, "a*": 0, "b*": -1, "C*": 1}, "sunlight_absorbed_by_an_opaque_piece_percent": 16, "daylight_through_a_10_nm_film_percent": 23, "width_of_hyperbolic_range_eV": 0.0, "absorption_of_a_small_sphere_in_water_um2_per_um3": {"400 to 700 nm": 8.8, "700 to 1350 nm": 1.7}, "mean_interband_ε2_from_800_to_2500_nm": 83}, "ground_state": {"method": "r²SCAN", "program": "dft", "energy_above_hull_meV_per_atom": 6, "magnetic_order": "none"}, "notes_on_the_results": {"notes": ["The free electrons' plasma energy is 4.30 eV (4.8 across c and 3.2 along c). The plasmon is given for light polarised across c, where the crystal conducts best. With the transitions between bands, the lowest plasmon lies at 11.00 eV, where that polarisation's ε₁ rises through zero and ε₂, with the free electrons' part, is 0.08.", "For light polarised across c, the ε₂ of the transitions between bands is already over 1 at 0.3 eV, the lowest energy that is looked at, so no onset is given. A clear window, in which it stays under 1 just above the plasmon, is looked for only where the plasmon lies under 5 eV.", "At 633 nm, depending on the polarisation, it reflects 80% across c and 86% along c, a contrast of 7 points by the unrounded values.", "The absorption of a small sphere of it in water has no strong, clear peak between 0.5 and 5 eV, but rises to 384 μm² per μm³ by 5 eV. The sphere's plasmon needs ε₁ near −3.5 and a small ε₂.", "From 0.3 eV, the lowest energy that is looked at, to 0.49 eV, ε₁ is negative for one polarisation and positive for another. But to count as hyperbolic it has to be larger in size than ε₂ in both, and no such range is 0.05 eV wide. Within that stretch it comes nearest at 0.33 eV, where ε is −146 + 338i across c and 35 + 276i along c."]}, "run_times": {"this_property": ["r²SCAN single point with independent-particle optics (16 atoms, 245 k-points, 193 bands, k·p interpolation between the k-points): 3.9 min on 4 vCPUs (AMD EPYC)."]}}